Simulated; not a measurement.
{"formula": "Sb3Te2S", "space_group": "P-3m1", "property": "optical response and colour of a metal", "method": {"name": "r²SCAN+rVV10", "program": "dft", "known_error": "In our tests on 21 metals, its reflectance near 633 nm missed the measured one by 4 percentage points in the median, but by 19 to 28 in copper, TiN and AuAl₂, and in an earlier test by 38 in VN."}, "notes": ["The spectrum is that of independent particles, without local fields or spin–orbit coupling. The free electrons' damping isn't calculated, but taken as 0.1 eV. The transitions between bands are smeared by 0.1 eV, and their lifetimes, which would smooth peaks and dips, are left out.", "A reflectance is a flat surface's at normal incidence, and the colour is that of its mirror reflection in daylight. They and ε are means over polarisations. The film is free-standing and has that mean ε, and the sunlight is AM1.5G. The sphere is far smaller than the wavelength, and a value for a range is a mean over photon energy.", "Local fields would change ε most for light polarised perpendicular to its layers.", "The remaining notes are on the crystal's structure and ground state.", "The ground state's two gaps alone don't show whether spin–orbit coupling has inverted the bands."], "caution": "Some of these results are doubtful; see the notes after them.", "values": {"unscreened_plasma_energy_of_free_electrons_eV": null, "polarisation_of_plasmon_and_onset": "none, as they are those of the mean ε", "lowest_plasmon_eV": null, "interband_onset_eV": null, "reflectance_percent": {"450 nm": 66, "550 nm": 62, "633 nm": 60, "650 nm": 59}, "permittivity_at_633_nm": {"ε1": 21, "ε2": 37}, "interband_ε2": {"0.5 eV": 11, "0.75 eV": 12, "1 eV": 14, "1.25 eV": 17, "1.5 eV": 22, "2 eV": 38, "3 eV": 25, "5 eV": 3.7}, "colour_CIELAB": {"L*": 83, "a*": 0, "b*": -4, "C*": 4}, "sunlight_absorbed_by_an_opaque_piece_percent": 42, "daylight_through_a_10_nm_film_percent": 10, "width_of_hyperbolic_range_eV": 0.0, "absorption_of_a_small_sphere_in_water_um2_per_um3": {"400 to 700 nm": 6.9, "700 to 1350 nm": 1.6}, "mean_interband_ε2_from_800_to_2500_nm": 15}, "structure": {"cell": {"a": 4.177, "c": 24.051}, "sites": [["Sb", "2c", 0, 0, 0.1378], ["Sb", "2d", "1/3", "2/3", 0.2746], ["Sb", "2d", "1/3", "2/3", 0.5328], ["Te", "2c", 0, 0, 0.347], ["Te", "2d", "1/3", "2/3", 0.0657], ["S", "2d", "1/3", "2/3", 0.7936]], "relaxed_in": "r²SCAN+rVV10", "starting_structure": "a calculated one, made by putting other elements into a structure from the Materials Project or the Crystallography Open Database and relaxing it with the learned potential PET-OMat"}, "ground_state": {"method": "r²SCAN+rVV10", "program": "dft", "energy_above_hull_meV_per_atom": 10, "magnetic_order": "none"}, "notes_on_the_results": {"notes": ["In this method it is a semimetal, whose few free carriers depend on how the Fermi level is smeared. Their plasma energy comes out about 0.2 eV (0.1 across c and 0.2 along c), which is too rough to count as a value, and the plasmon gets none either.", "Up to 8 eV, the mean ε₂ of the transitions between bands has a local peak of 41 at 2.4 eV. It is already over 1 at 0.3 eV, the lowest energy that is looked at, so no onset is given.", "At 633 nm, depending on the polarisation, it reflects 62% across c and 55% along c, a contrast of 7 points.", "The absorption of a small sphere of it in water has no strong, clear peak between 0.5 and 5 eV, but rises to 127 μm² per μm³ by 5 eV. The sphere's plasmon needs ε₁ near −3.5 and a small ε₂.", "From 6.76 eV to 7.58 eV, ε₁ is negative for one polarisation and positive for another, and that is the widest of several such stretches. But to count as hyperbolic it has to be larger in size than ε₂ in both, and no such range is 0.05 eV wide. Within that stretch it comes nearest at 6.99 eV, where ε is −0.59 + 3.1i across c and 0.58 + 2.9i along c.", "The remaining notes are on the crystal's structure and ground state.", "The ground state's bands, in r²SCAN+rVV10, touch or overlap only slightly, and that functional can close a real gap."]}, "run_times": {"this_property": ["r²SCAN+rVV10 single point with independent-particle optics (12 atoms, 144 k-points, 98 empty bands): 27 min on 4 vCPUs (AMD EPYC)."]}}